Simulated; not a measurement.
{"formula": "NbV4Cr5", "space_group": "P4/mmm", "property": "Bader charges", "method": {"name": "r²SCAN, with Bader's analysis of the density", "program": "our DFT code", "known_error": "In our tests on over 100 crystals, our DFT code's and VASP's mean charges of an element differed by 0.01 e in the median, and by about 0.3 e at most, in perchlorates, where our DFT code's match a calculation with all the electrons."}, "notes": ["Sites are numbered by element in the order of the structure's list, and are given only where an element's atoms differ by 0.05 e or more.", "A Bader charge is not an oxidation state: in a salt it's usually smaller, and in an alloy it also counts how the atoms share the space.", "Our own script averages the atoms' charges, and gives any maximum of the density on a bond between two like atoms of a non-metal or metalloid to those atoms.", "Electrons between the atoms, as in an electride, count as an atom's unless the density has a maximum there.", "The remaining notes are on the crystal's structure and ground state.", "r²SCAN puts the magnetic metals Cr, Fe and Co too low in energy beside many of their compounds, so one that has been made can seem unstable, most of all where that element is among its competing phases.", "r²SCAN can give a metal moments that are too large, or that the real one lacks, and can choose the wrong order."], "caution": "The crystal's structure or ground state is in some doubt; see the notes after the results.", "structure": {"cell": {"a": 2.983, "c": 14.936}, "sites": [["Nb", "1a", 0, 0, 0], ["V", "2g", 0, 0, 0.2058], ["V", "2g", 0, 0, 0.4028], ["Cr", "1d", 0.5, 0.5, 0.5], ["Cr", "2h", 0.5, 0.5, 0.1097], ["Cr", "2h", 0.5, 0.5, 0.3042]], "relaxed_in": "r²SCAN", "starting_structure": "a calculated one from the Alexandria database"}, "values": {"mean_charges_e": {"Nb": 0.25, "V": 0.45, "Cr": -0.41}, "charges_of_unlike_sites_e": {"Cr1": -0.45, "Cr2": -0.39, "Cr3": -0.41}, "mean_basin_volumes_Å3": {"Nb": 15.7, "V": 11.7, "Cr": 14.1}}, "ground_state": {"method": "r²SCAN", "program": "our DFT code", "energy_above_hull_meV_per_atom": 84, "magnetic_order": "antiferromagnetic", "kind_of_order_is_decided_in_this_method": false}, "notes_on_the_results": {"notes": ["The remaining notes are on the crystal's structure and ground state.", "The magnetic order is undecided, since the lowest states are too close to rank with confidence."]}, "run_times": {"this_property": ["Our DFT code, r²SCAN single point with Bader charges (20 atoms, 338 k-points, spin-polarised): 3.5 min on 16 vCPUs (Intel Xeon)."]}}